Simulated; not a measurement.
{"formula": "TlY3O6", "space_group": "R-3", "property": "Bader charges", "method": {"name": "r²SCAN, with Bader's analysis of the density", "program": "our DFT code", "known_error": "In our tests on over 100 crystals, our DFT code's and VASP's mean charges of an element differed by 0.01 e in the median, and by about 0.3 e at most, in perchlorates, where our DFT code's match a calculation with all the electrons."}, "notes": ["A Bader charge is not an oxidation state: in a salt it's usually smaller, and in an alloy it also counts how the atoms share the space.", "Our own script averages the atoms' charges, and gives any maximum of the density on a bond between two like atoms of a non-metal or metalloid to those atoms.", "The values leave out spin–orbit coupling.", "The remaining notes are on the crystal's structure and ground state.", "The gap in r²SCAN is typically 20 to 30% too narrow, by our tests."], "structure": {"cell": {"a": 9.609, "c": 11.24}, "sites": [["Tl", "3a", 0, 0, 0], ["Tl", "3b", 0, 0, 0.5], ["Y", "18f", 0.0402, 0.2657, 0.2076], ["O", "18f", 0.0253, 0.2206, 0.4023], ["O", "18f", 0.0284, 0.1887, 0.8683]], "relaxed_in": "r²SCAN", "starting_structure": "a calculated one from the Alexandria database"}, "values": {"mean_charges_e": {"Tl": 1.57, "Y": 2.23, "O": -1.38}, "mean_basin_volumes_Å3": {"Tl": 15.9, "Y": 13.1, "O": 15.8}}, "ground_state": {"method": "r²SCAN", "program": "our DFT code", "energy_above_hull_meV_per_atom": 30, "magnetic_order": "none"}, "run_times": {"this_property": ["Our DFT code, r²SCAN single point with Bader charges (20 atoms, 128 k-points): 41 s on 4 vCPUs (Intel Xeon)."]}}